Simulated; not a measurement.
{"formula": "Ca3CoRhO6", "space_group": "P-1", "property": "relaxed structure and formation energy", "method": {"name": "r²SCAN+U (U = 2.3 eV on Co)", "program": "dft", "known_error": "On oxides and halides with a U in our tests, it missed measured formation enthalpies by 0.03 eV per atom and volumes by 1% on average. Its competing phases and elements may have used any of our builds. Put on one zero, their energies agreed within 0.13 meV per atom in nine of ten, but about one magnetic run in fifty ended in another state."}, "notes": ["A learned potential took the relaxation's first steps, and DFT finished it. No distortion of lower symmetry was looked for, except any that an order of spins or orbitals brings, so the crystal may be unstable against one.", "The hull is built from a list of measured and predicted phases of these elements, in the same method. Most of those were relaxed by a learned potential and then loosely by DFT, which in a few left the potential's cell as it was.", "The energies of the metals with a U, and of O₂, F₂ and Cl₂, each have a shift that is fitted to measured formation enthalpies.", "A label such as Ca1 counts that element's sites, in the structure's order.", "The formation energy is relative to fcc Ca, Co's fitted energy, fcc Rh and O₂'s fitted energy.", "Its gap is called direct or indirect in the zone of the magnetic cell, which is twice as large as the crystal's primitive cell and folds its bands.", "The calculation leaves out spin–orbit coupling, which is strong on Rh, and can change or remove the moments, and with them the order and any gap.", "r²SCAN+U can choose the wrong magnetic order, or give one to a crystal that really has none.", "With a U, an order of the d orbitals can distort a crystal far more than it really does."], "caution": "Some of these results are doubtful; see the notes after them.", "values": {"formation_energy_eV_per_atom": -2.332, "energy_above_hull_meV_per_atom": 20, "band_gap_eV": 0.34, "gap_is_direct": false, "least_direct_gap_eV": 0.37, "density_g_per_cm3": 4.81, "volume_Å3_per_atom": 11.87, "magnetic_order": "antiferromagnetic", "kind_of_order_is_decided_in_this_method": false, "net_moment_μB_per_formula_unit": 0.0, "dimensions_of_bonding": 3, "is_polar": false, "nearest_neighbours_Å": {"Rh–O": 1.97, "Co–O": 2.06, "Ca–O": 2.31}, "neighbours": {"Ca1, Ca2 and Ca3": "8 O at 2.31 to 2.64 Å", "Co": "6 O at 2.06 to 2.21 Å [distorted CoO₆ trigonal prism]", "Rh1 and Rh2": "6 O at 1.97 to 2.01 Å [RhO₆ octahedron, angles 85 to 95°]", "O1, O2, O3, O4, O5 and O6": "1 Rh at 1.97 to 2.01 Å, 1 Co at 2.06 to 2.21 Å and 4 Ca at 2.31 to 2.64 Å"}, "shortest_distances_of_other_pairs_Å": {"Co–Rh": 2.68, "Ca–Rh": 3.02, "Ca–Co": 3.32, "Ca–Ca": 3.41}, "lowest_mixture_of_other_formulas": [{"formula": "CaO", "space_group": "Fm-3m", "share_of_atoms": 0.364, "formation_energy_eV_per_atom": -3.293, "structure_is_from": "the Materials Project"}, {"formula": "CaRh2O4", "space_group": "Pnma", "share_of_atoms": 0.318, "formation_energy_eV_per_atom": -1.747, "structure_is_from": "the Materials Project"}, {"formula": "CaCo2O4", "space_group": "Pmmn", "share_of_atoms": 0.318, "formation_energy_eV_per_atom": -1.879, "structure_is_from": "the Materials Project"}], "energy_above_that_mixture_meV_per_atom": 20}, "measured": ["The measured Weiss temperature is 150 K, from the high-temperature magnetic susceptibility, for the crystal whose published structure has space group R-3c (quoted by Burnus et al., arXiv:0803.0293, 2008).", "Measured on Ca3CoRhO6 (R-3c): saturation moment per atom 0.3636 μB (in a saturating field, field-induced saturation magnetisation)."], "structure": {"cell": {"a": 6.339, "b": 6.419, "c": 6.425, "alpha": 91.47, "beta": 91.88, "gamma": 91.81}, "sites": [["Ca", "2i", 0.1174, 0.385, 0.7482], ["Ca", "2i", 0.2503, 0.8861, 0.6136], ["Ca", "2i", 0.383, 0.7523, 0.1144], ["Co", "2i", 0.2489, 0.2571, 0.2446], ["Rh", "1a", 0, 0, 0], ["Rh", "1h", 0.5, 0.5, 0.5], ["O", "2i", 0.0376, 0.7015, 0.9084], ["O", "2i", 0.0896, 0.9581, 0.2945], ["O", "2i", 0.2039, 0.5509, 0.4152], ["O", "2i", 0.2954, 0.0846, 0.9482], ["O", "2i", 0.4114, 0.2058, 0.5439], ["O", "2i", 0.4631, 0.592, 0.7981]], "relaxed_in": "r²SCAN+U (U = 2.3 eV on Co)", "before_relaxation": {"source": "a calculated one from the Materials Project", "space_group": "R-3c", "cell": {"a": 9.195, "c": 10.974}, "sites": [["Ca", "18e", 0.3674, 0, 0.25], ["Co", "6a", 0, 0, 0.25], ["Rh", "6b", 0, 0, 0], ["O", "36f", 0.022, 0.1786, 0.3788]]}}, "notes_on_the_results": {"notes": ["The crystal's structure is within 0.1 Å of space group C2/c.", "The crystal's relaxation began in space group R-3c with 22 atoms in the primitive cell, and didn't keep that symmetry.", "Through its 8 O, each Ca shares faces with 4 Ca and 2 Rh, edges with 4 Ca and 3 Co, and corners with 4 Ca, 2 Co and 2 Rh. Through its 6 O, Co shares faces with 2 Rh, edges with 9 Ca, and corners with 6 Ca. Through its 6 O, each Rh shares faces with 6 Ca and 2 Co, and corners with 6 Ca.", "The magnetic order is undecided, since the lowest states are too close to rank with confidence.", "Occupations of the d shells' natural orbitals, out of 1 for each spin, with U = 2.3 eV on Co: Co, majority 1.00 × 5 and minority 0.99, 0.87, 0.16, 0.15, 0.07.", "The electrons with a U may settle in several states, and this is the lowest that a search found in this cell. The orbitals with a U have less symmetry than the starting structure, and the atoms were free to follow.", "The crystal has moments on Rh, which has no U, and in our tests on such compounds the gap in r²SCAN+U was typically a third of HSE06's."]}, "run_times": {"relaxation_and_ground_state": ["r²SCAN+U single point (22 atoms, 54 k-points, spin-polarised): 46 s on 4 vCPUs (AMD EPYC).", "r²SCAN+U single point, 7 runs (spin-polarised, light settings): from 20 s (22 atoms, 80 k-points) to 2.6 min (44 atoms, 48 k-points) on 16 vCPUs, summing to 8.2 min.", "r²SCAN+U search for the lowest filling of the orbitals, 2 runs (22 atoms, spin-polarised, light settings): 2.2 min (12 k-points) and 11 min (3×3×3 k-mesh) on 4 vCPUs (AMD EPYC).", "r²SCAN+U search for the lowest filling of the orbitals (44 atoms, 6 k-points, spin-polarised, light settings): 26 s on 16 vCPUs (AMD EPYC).", "r²SCAN+U single point, 9 runs (22 atoms): from 21 s (36 k-points, spin-polarised) to 4.5 min (54 k-points, spin-polarised) on 4 vCPUs, summing to 17 min.", "r²SCAN+U single point, 18 runs (spin-polarised): from 8 s (44 atoms, 12 k-points, light settings) to 3.0 min (88 atoms, 32 k-points, light settings) on 16 vCPUs, summing to 13 min.", "r²SCAN+U relaxation, 7 runs (spin-polarised): from 23 s (22 atoms, 144 k-points, 2 steps) to 2.7 min (44 atoms, 72 k-points, 5 steps) on 16 vCPUs, summing to 8.0 min.", "r²SCAN+U single point with band energies, 2 runs (44 atoms, 72 k-points, spin-polarised): 82 s (bands at 29 k-points) and 3.0 min (bands at 155 k-points) on 16 vCPUs (AMD EPYC).", "Together these used 11 vCPU-hours."]}}